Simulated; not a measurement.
{"formula": "Rb4Au2BiSb", "space_group": "Amm2", "property": "relaxed structure and formation energy", "method": {"name": "r²SCAN+rVV10", "program": "our DFT code"}, "notes": ["A learned potential took the relaxation's first steps, and DFT finished it. No distortion of lower symmetry was looked for, except any that an order of spins or orbitals brings, so the crystal may be unstable against one.", "The values with spin–orbit coupling rest on a further run, with no atom moved. All the others leave it out. In our tests on six compounds, our DFT code and VASP differed by 0.01 eV per atom on average in the coupling's effect on the formation energy.", "The hull is built from a list of measured and predicted phases of these elements, in the same method. Most of those were relaxed by a learned potential and then loosely by DFT, which in a few left the potential's cell as it was.", "In our tests the cohesive energies of 22 transition metals missed by 0.4 eV per atom on average, and a compound carries its elements' errors in proportion.", "Without spin–orbit coupling, which lowers free atoms of Tl, Pb, Bi and Po, the cohesive energy is too high.", "A label such as Rb1 counts that element's sites, in the structure's order.", "The formation energy is relative to bcc Rb, fcc Au, rhombohedral Bi and rhombohedral Sb.", "Our list of phases has no other structure of this formula, so none was compared.", "With spin–orbit coupling a gap in r²SCAN+rVV10 is usually too narrow, so it needn't be nearer the real one than the gap without."], "caution": "Some of these results are doubtful; see the notes after them.", "values": {"formation_energy_eV_per_atom": -0.53, "energy_above_hull_meV_per_atom": 0, "cohesive_energy_eV_per_atom": 2.57, "band_gap_eV": 1.39, "gap_is_direct": true, "least_direct_gap_eV": 1.39, "density_g_per_cm3": 5.93, "volume_Å3_per_atom": 37.35, "magnetic_order": "none", "formation_energy_with_spin_orbit_eV_per_atom": -0.514, "band_gap_with_spin_orbit_eV": 1.26, "least_direct_gap_with_spin_orbit_eV": 1.27, "dimensions_of_bonding": 3, "is_polar": true, "nearest_neighbours_Å": {"Au–Sb": 2.65, "Au–Bi": 2.74, "Rb–Au": 3.57}, "neighbours": {"Rb1": "4 Au (2 at 3.57 and 2 at 4.32 Å), 7 Rb at 3.65 to 4.43 Å, 2 Bi at 3.73 and 3.79 Å and 2 Sb at 3.91 Å", "Rb2": "4 Au (2 at 3.61 and 2 at 4.22 Å), 2 Sb at 3.70 and 3.75 Å, 7 Rb at 3.72 to 4.43 Å and 2 Bi at 3.93 Å", "Au": "1 Sb at 2.65 Å, 1 Bi at 2.74 Å (Sb–Au–Bi 179°), 2 Au at 3.33 and 3.53 Å and 8 Rb (4 at 3.57 to 3.61 and 4 at 4.22 to 4.32 Å)", "Bi": "2 Au at 2.74 Å (80° apart) and 8 Rb (2 at 3.73, 2 at 3.79 and 4 at 3.93 Å)", "Sb": "2 Au at 2.65 Å (78° apart) and 8 Rb (2 at 3.70, 2 at 3.75 and 4 at 3.91 Å)"}, "lowest_mixture_of_other_formulas": [{"formula": "Rb2AuBi", "space_group": "Cmcm", "share_of_atoms": 0.5, "formation_energy_eV_per_atom": -0.485, "structure_is_by_analogy": true}, {"formula": "Rb2AuSb", "space_group": "Cmcm", "share_of_atoms": 0.5, "formation_energy_eV_per_atom": -0.575, "structure_is_by_analogy": true}], "energy_above_that_mixture_meV_per_atom": 0}, "structure": {"cell": {"a": 6.856, "b": 10.987, "c": 7.934}, "sites": [["Rb", "4d", 0, 0.1659, 0], ["Rb", "4e", 0.5, 0.1692, 0.3545], ["Au", "4c", 0.2572, 0, 0.6833], ["Bi", "2a", 0, 0, 0.4189], ["Sb", "2b", 0.5, 0, 0.944]], "relaxed_in": "r²SCAN+rVV10", "before_relaxation": {"source": "a calculated one from the Open Quantum Materials Database", "space_group": "Amm2", "cell": {"a": 6.963, "b": 11.073, "c": 8.03}, "sites": [["Rb", "4d", 0, 0.1687, 0], ["Rb", "4e", 0.5, 0.1716, 0.3453], ["Au", "4c", 0.2556, 0, 0.6795], ["Bi", "2a", 0, 0, 0.4139], ["Sb", "2b", 0.5, 0, 0.9384]]}}, "notes_on_the_results": {"notes": ["The relaxed crystal is itself among the listed phases, one from OQMD.", "No moments survive from a start with parallel spins.", "The band gap is direct, at Γ.", "Spin–orbit coupling narrows the gap in r²SCAN+rVV10 little, if at all. In our tests on such compounds of Pb, Bi or Po, that gap was typically 20 to 30% narrower than HSE06's, which may itself be too wide."], "on_the_method": {"known_error": "On compounds with a large volume per atom in our tests, it missed measured formation enthalpies by 0.06 eV per atom and volumes by 1.7% on average. Its competing phases and elements may have used any of our builds. Put on one zero, their energies agreed within 0.13 meV per atom in nine of ten, but about one magnetic run in fifty ended in another state."}}, "run_times": {"relaxation_and_ground_state": ["The learned potential PET-MAD, first guess at the structure, which DFT may not use (8 atoms): 17 s on 4 vCPUs (Intel Xeon).", "Our DFT code, r²SCAN+rVV10 single point, 2 runs (8 atoms): 14 s (3×3×3 k-mesh) and 29 s (36 k-points, spin-polarised) on 4 vCPUs (Intel Xeon).", "Our DFT code, r²SCAN+rVV10 relaxation (8 atoms, 36 k-points, 7 steps): 36 s on 4 vCPUs (Intel Xeon).", "Our DFT code, r²SCAN+rVV10 relaxation (8 atoms, 144 k-points, 2 steps): 11 s on 16 vCPUs (Intel Xeon).", "Our DFT code, r²SCAN+rVV10 single point with band energies, 2 runs (8 atoms, 36 k-points): 12 s (bands at 4 k-points) and 37 s (bands at 55 k-points) on 4 vCPUs (Intel Xeon).", "Our DFT code, r²SCAN+rVV10+SOC single point with band energies, 2 runs (8 atoms, 3×3×3 k-mesh): 5 s (with a search for the band edges over many further k-points) and 12 s (bands at 8 k-points) on 16 vCPUs.", "Together these used 17 vCPU-minutes."]}}